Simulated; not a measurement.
{"formula": "Ba6In2Ga", "space_group": "P4_2/mnm", "property": "Bader charges", "method": {"name": "r²SCAN, with Bader's analysis of the density", "program": "our DFT code", "known_error": "In our tests on over 100 crystals, our DFT code's and VASP's mean charges of an element differed by 0.01 e in the median, and by about 0.3 e at most, in perchlorates, where our DFT code's match a calculation with all the electrons."}, "notes": ["A Bader charge is not an oxidation state: in a salt it's usually smaller, and in an alloy it also counts how the atoms share the space.", "Our own script averages the atoms' charges, and gives any maximum of the density on a bond between two like atoms of a non-metal or metalloid to those atoms.", "Electrons between the atoms, as in an electride, count as an atom's unless the density has a maximum there."], "caution": "The crystal's structure or ground state is in some doubt; see the notes after the results.", "structure": {"cell": {"a": 11.585, "c": 5.948}, "sites": [["Ba", "4f", 0.3892, 0.3892, 0], ["Ba", "8i", 0.0289, 0.2879, 0], ["In", "4g", 0.2938, 0.7062, 0], ["Ga", "2a", 0, 0, 0]], "relaxed_in": "r²SCAN", "starting_structure": "a calculated one from the Alexandria database"}, "values": {"mean_charges_e": {"Ba": 0.92, "In": -1.98, "Ga": -1.55}, "mean_basin_volumes_Å3": {"Ba": 38.2, "In": 65.0, "Ga": 40.0}}, "ground_state": {"method": "r²SCAN", "program": "our DFT code", "energy_above_hull_meV_per_atom": 48, "magnetic_order": "ferromagnetic", "kind_of_order_is_decided_in_this_method": false}, "notes_on_the_results": {"notes": ["The remaining notes are on the crystal's structure and ground state.", "The magnetic order is undecided, since no order with opposed spins was tried. DFT often gives a metal weak moments that the real one lacks, so this one's may not be real."]}, "run_times": {"this_property": ["Our DFT code, r²SCAN single point with Bader charges (18 atoms, 108 k-points, spin-polarised): 2.8 min on 16 vCPUs (AMD EPYC)."]}}